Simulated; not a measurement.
{"formula": "ZrCu6Zn6", "space_group": "Immm", "property": "orbital make-up of the electronic states", "method": {"name": "r²SCAN, with Löwdin's projections of the states", "program": "our DFT code", "known_error": "In our tests on 61 crystals, our DFT code and VASP agreed within 0.05 eV on a centre and 1 point on a share nine times in ten, but another choice of orbitals often changes a share by 10 to 60% of itself, and typically moves a centre by 0.1 eV, or by 0.3 for an early metal's d and 0.7 for a metal's p."}, "notes": ["Our DFT code projects the states on free atoms' orbitals, made orthogonal by Löwdin's method, and our own script averages over energy, so counts and shares are approximate.", "A shell's centre is the mean energy of the middle 80% of its filled states, over all its element's atoms, and its marks are the means around their 10% and 90% points. Its count includes its share of the bonds, so a formally empty shell has one too.", "In our tests against measurement (in arXiv:1505.05245 and arXiv:2007.11150), r²SCAN put the d states of Zn and Cd 1.6 to 3.2 eV too high.", "Energies are from the Fermi level, and states are counted down to −12 eV, or −17 for Zr 4d and Zn 3d. A shell may have gaps between its marks, so its centre is a mean and needn't be a level. Weight in a distant band can pull a mark far out, and the centre too.", "Densities of states are of both spins, and are converged to about 5%, except beside narrow peaks and in dips. Those at the Fermi level are averaged over about 0.1 eV, so beside a steep edge they take in its tail."], "caution": "Some of these results are doubtful; see the notes after them.", "values": {"filled_shells": {"Zr 4d": {"electrons_per_atom": 3.6, "centre_eV": -1.94, "lower_mark_eV": -5.9, "upper_mark_eV": -0.2}, "Cu 3d": {"electrons_per_atom": 9.8, "centre_eV": -3.28, "lower_mark_eV": -4.5, "upper_mark_eV": -2.2}, "Zn 3d": {"electrons_per_atom": 10.0, "centre_eV": -7.51, "lower_mark_eV": -7.9, "upper_mark_eV": -7.0}}, "states_at_the_fermi_level_per_eV_per_atom": 0.44, "mean_states_per_eV_per_atom_in_ranges_from_the_fermi_level": {"−1.5 to 0 eV": 0.41, "−0.3 to 0 eV": 0.41, "0 to 0.3 eV": 0.45, "0 to 1.5 eV": 0.32}, "shares_at_the_fermi_level_percent": {"Zr 4d": 33, "Cu 3d": 13, "Zn 3d": 1, "the rest": 53}, "states_at_the_fermi_level_per_eV_per_atom_of_its_element": {"Zr 4d": 1.88, "Cu 3d": 0.12, "Zn 3d": 0.01}}, "structure": {"cell": {"a": 4.842, "b": 8.423, "c": 8.557}, "sites": [["Zr", "2a", 0, 0, 0], ["Cu", "4h", 0, 0.2786, 0.5], ["Cu", "8k", 0.25, 0.25, 0.25], ["Zn", "4g", 0, 0.3437, 0], ["Zn", "4i", 0, 0, 0.3484], ["Zn", "4j", 0.5, 0, 0.1992]], "relaxed_in": "r²SCAN", "starting_structure": "a calculated one from the Alexandria database"}, "ground_state": {"method": "r²SCAN", "program": "our DFT code", "energy_above_hull_meV_per_atom": 12, "magnetic_order": "none"}, "notes_on_the_results": {"notes": ["Within 1.5 eV of the Fermi level the density of states, per eV and atom and averaged over about 0.1 eV, is highest (0.54) at −0.65 eV. Within 1.5 eV of the Fermi level it is lowest (0.24) at +1.10 eV.", "The rest of the states lies in shells that aren't named, such as most elements' outer s, or in no orbital, as between the atoms. At the Fermi level it is so large that the named shells are a poor description. Most metals' empty p shells aren't projected on, so their neighbours' counts and shares take in part of that weight."]}, "run_times": {"this_property": ["Our DFT code, r²SCAN single point with density of states (13 atoms, 9×9×9 k-mesh, 16×16×16 k-mesh for the density of states): 70 s on 16 vCPUs (AMD EPYC)."]}}